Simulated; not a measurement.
{"formula": "Cs4SrHg3F12", "space_group": "Im-3m", "property": "electric field gradients and quadrupole couplings", "method": {"name": "r²SCAN", "program": "dft", "known_error": "These runs use's own PAW data, which differ from the ground state's."}, "notes": ["The gradients are for atoms at rest. Vzz is the tensor's principal value of largest size. A coupling is the size of eQVzz/h, for the isotope's tabulated quadrupole moment Q (Stone, IAEA, INDC(NDS)-0833, 2021). A site's number counts its element's sites in the structure's order.", "Spin–orbit coupling is left out, which can move the gradients at and beside Hg. In our tests it moved some heavy elements' by next to nothing, and Bi's in Bi₂Se₃ by over half.", "We haven't compared a gradient at Hg with measurement, so the known error doesn't cover it.", "The remaining notes are on the crystal's structure and ground state.", "The gap of a halide in r²SCAN is typically 25 to 35% too narrow, by our tests.", "With spin–orbit coupling a gap in r²SCAN is usually too narrow, so it needn't be nearer the real one than the gap without."], "values": {"sites": {"Cs": {"Vzz_1e21_V_per_m2": 2.89, "asymmetry": 0.0, "isotope": "133Cs", "quadrupole_coupling_size_MHz": 0.24, "highest_NQR_line_MHz": 0.051}, "Sr": {"Vzz_1e21_V_per_m2": 0.0}, "Hg": {"Vzz_1e21_V_per_m2": -5.59, "asymmetry": 0.0, "Vzz_axis": "along ⟨100⟩ (towards a neighbouring F)", "isotope": "201Hg", "quadrupole_coupling_size_MHz": 52.3, "highest_NQR_line_MHz": 26.1}, "F1": {"Vzz_1e21_V_per_m2": 11.3, "asymmetry": 0.0}, "F2": {"Vzz_1e21_V_per_m2": 6.31, "asymmetry": 0.0}}}, "structure": {"cell": {"a": 9.258}, "sites": [["Cs", "8c", 0.25, 0.25, 0.25], ["Sr", "2a", 0, 0, 0], ["Hg", "6b", 0, 0.5, 0.5], ["F", "12d", 0.25, 0, 0.5], ["F", "12e", 0.2551, 0, 0]], "relaxed_in": "r²SCAN", "starting_structure": "a calculated one from the Alexandria database"}, "ground_state": {"method": "r²SCAN", "program": "dft", "energy_above_hull_meV_per_atom": 12, "magnetic_order": "none"}, "notes_on_the_results": {"notes": ["Among the atoms of Hg, Vzz lies along 3 different directions."]}, "run_times": {"this_property": ["r²SCAN single point with electric field gradients (20 atoms, 5×5×5 k-mesh): 12 s on 4 vCPUs (Intel Xeon)."]}}